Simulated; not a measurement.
{"formula": "Zr2NiPdAu2In2", "space_group": "P-4m2", "property": "plasma frequency and Fermi velocity", "method": {"name": "r²SCAN", "program": "The DFT code and BoltzTraP2 26.3.1", "known_error": "In our tests on 28 metals, its plasma frequencies missed the measured ones by 13% in the median and were mostly too high, most of all in the magnets Fe and FeSn, at 1.7 and 2.6 times the measured."}, "notes": ["BoltzTraP2 interpolated the bands from 144 irreducible k-points. The sums over the Fermi surface are at 300 K, without spin–orbit coupling. The plasma frequency is Drude's, unscreened. All electrons are taken to have one mean free path λ, which isn't calculated. Correlations that make electrons heavier are left out."], "structure": {"cell": {"a": 4.643, "c": 6.701}, "sites": [["Zr", "2g", 0, 0.5, 0.241], ["Ni", "1a", 0, 0, 0], ["Pd", "1c", 0.5, 0.5, 0.5], ["Au", "1b", 0.5, 0.5, 0], ["Au", "1d", 0, 0, 0.5], ["In", "2g", 0, 0.5, 0.7538]], "relaxed_in": "r²SCAN", "starting_structure": "a calculated one from the Open Quantum Materials Database"}, "values": {"plasma_frequency_eV": 4.65, "rms_fermi_velocity_1e5_m_per_s": 5.93, "resistivity_times_mean_free_path_1e-16_ohm_m2": 14.0, "lowest_plasma_frequency_eV": 4.48, "highest_plasma_frequency_eV": 4.74, "resistivity_times_mean_free_path_along_best_axis_1e-16_ohm_m2": 13.5, "resistivity_times_mean_free_path_along_worst_axis_1e-16_ohm_m2": 15.0}, "ground_state": {"method": "r²SCAN", "program": "dft", "energy_above_hull_meV_per_atom": 74, "magnetic_order": "none"}, "notes_on_the_results": {"notes": ["The plasma frequency is 4.74 eV in the ab plane and 4.48 along c, with a root mean square of 4.65. On their own k-mesh, these sums have 0.43 states per eV and atom at the Fermi level.", "The resistivity times λ is 13.5 × 10⁻¹⁶ Ω m² in the ab plane and 15.0 along c, with a harmonic mean of 14.0."]}, "run_times": {"this_property": ["r²SCAN single point with band energies, 2 runs (8 atoms, 294 k-points): 28 s (bands at 60 k-points) and 44 s (bands at 144 k-points) on 4 vCPUs (AMD EPYC).", "r²SCAN single point with band energies (8 atoms, 294 k-points, bands at 320 k-points): 22 s on 16 vCPUs (AMD EPYC).", "BoltzTraP2, band interpolation and Boltzmann transport, 2 runs (8 atoms, 6 bands): 5 s (144 irreducible k-points) and 7 s (60 irreducible k-points) on 4 vCPUs (AMD EPYC).", "Together these used 11 vCPU-minutes."]}}